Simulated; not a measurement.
{"what": "The least recoil energy that knocks Cl off a surface, as in sputtering and in the ion step of plasma atomic layer etching", "surface": "bare cubic TaN(100), then modified (added Cl: 6 in the cell, or 7.8 per nm²)", "kick": "It's given to the Cl atom, along the outward normal.", "series": "Other records change the material, its ending, the modifier, its coverage, the kicked atoms or the angle.", "method": "Born–Oppenheimer molecular dynamics in plane-wave PAW DFT, with r²SCAN in VASP, a cutoff of 400 eV and no dipole correction. It has a shifted 2×2 mesh, Gaussian smearing of 0.2 eV, whose free energy it follows, and the PAW files Cl, N and Ta_pv.", "search": "The kicked atoms are given one common velocity, and the rest start still, at 0 K. Velocity Verlet moves them on VASP's forces, with no thermostat and a time step that keeps each move under about 0.1 Å. As bonds stretch, the electrons are solved again from spin-polarised starts, and a lower state is taken. A trial near the threshold then goes back to about where that state became the lower. The energy that it still gains is added to the outward motion of the kicked atoms and their ligands. A trial ends once the leading atom has turned back, or has come clear, with whatever it carries, by 2.5 Å more than the covalent radii's sum and at least 4 Å, or by 0.8 Å less once it's over the whole slab and pulled by under 0.2 eV/Å. One that does neither in 1.6 ps or 700 steps, or that nears the slab's next image, counts as not leaving. One that is clear counts as leaving if it has energy to spare. That is its kinetic energy along the normal, less the binding that remains and the numerical drift of the total energy, of which a hot molecule, or one with atoms that weren't kicked, is charged only its rise's share. The binding comes from the slab and the fragment calculated apart, each neutral and as it stands. Kicks are tried until one that takes it off and one that doesn't lie within 6%. That assumes that a stronger kick never does less, which can fail where the atom runs into others or can take them with it. Where that seemed likely, a weaker kick was tried too.", "limits": "This is one site and one direction, and counts only the first flight. What leaves is taken to be neutral, and the electrons stay in their lowest state that was found. Their total spin is free to change, which a real flight may be too quick for, and would then cost more. There are no vibrations, which would spread the threshold, and no spin–orbit coupling, which would lower it for a heavy open-shell atom. It isn't the ion energy at which sputtering begins, since an ion passes on only part of its energy, and that has to be turned outwards.", "check_against_measurements": "Three thresholds in r²SCAN were checked against electron-beam damage. A threshold's largest part is the energy to free an atom, which was checked by 24 elements' cohesive energies, without zero-point or spin–orbit terms. In r²SCAN those are a mean of 0.36 eV (6%) off, and the differences between elements 0.51 eV (25%), of which 94% have the right sign. The three thresholds meet the marks that were set beforehand, and those differences miss theirs, of 20%. Neither check has a surface of this sort, so it's unchecked.", "slab": "Ta₃₂Cl₆N₃₂, over 77 Å². The slab was cut from the bulk crystal, with 4 atomic layers. The lowest 2 are held at the bulk's places. The modified layer is the lowest, in r²SCAN+rVV10 in our DFT code, of those that learned potentials proposed after 6,937 trial structures. A plasma leaves a layer that is less ordered, and often thicker. A search found a rearranged form of the unmodified surface that r²SCAN+rVV10 puts 0.93 eV a cell lower, which wasn't used. Its lattice is r²SCAN+rVV10's, from our DFT code. Its free atoms were relaxed in r²SCAN in VASP, to a largest force of 0.03 eV/Å.", "threshold_in_r²SCAN": {"eV": 4.08, "between_eV": [4.007, 4.227], "found": "where the spare energy vanishes, by interpolation", "the_Cl_leaves_just_above_it_as": "Cl", "ratio_to_the_frozen_removal_energy": 1.0}, "doubts": ["Some of these results are doubtful; see the notes after them."], "the_kicked_atoms": {"about": "In r²SCAN, before the kick. Bonds are judged by distance, up to 1.25 times the covalent radii's sum, but none is counted between a compound's cations, and only one for an H on a non-metal. Bader's charges scatter by about 0.1 e between like atoms.", "kicked_mass_Da": 35.5, "depth_of_the_Cl_under_the_highest_atom_Å": 0.0, "bonds_to_the_rest_Å": {"Cl–Ta": [2.3]}, "Bader_charges_e": {"the_kicked_Cl": -0.51, "mean_of_the_atoms_that_hold_it": {"Ta": 2.14}}, "the_slab's_moment_μB": 3.8}, "trials_in_r²SCAN": [{"kick_eV": 4.007, "outcome": "Cl comes clear, but would fall back", "after_fs": 96, "steps_calculated": 54, "highest_rise_Å": 2.52, "drift_of_the_total_energy_%_of_the_kick": -3.1}, {"kick_eV": 4.227, "outcome": "Cl leaves", "after_fs": 89, "steps_calculated": 35, "highest_rise_Å": 2.52, "kinetic_energy_along_the_normal_eV": 0.62, "binding_that_remains_eV": 0.49, "drift_of_the_total_energy_%_of_the_kick": -2.1}, {"kick_eV": 6.153, "outcome": "Cl leaves", "after_fs": 60, "steps_calculated": 34, "highest_rise_Å": 2.66, "kinetic_energy_along_the_normal_eV": 2.59, "binding_that_remains_eV": 0.55, "spare_eV": 2.03, "gained_by_changes_of_spin_state_eV": 0.09, "drift_of_the_total_energy_%_of_the_kick": 0.2}], "the_slowest_flight_that_left": {"about": "In r²SCAN, after the kick of 4.227 eV. The rise, the kinetic energy and the pull are along the normal, for the centre of mass of the kicked atoms with any ligands that hung on them, less any that have broken away. Their moment is that within the PAW spheres, which hold only part of it.", "columns": ["fs", "rise_Å", "kinetic_energy_eV", "the_cell's_potential_energy_eV", "pull_back_eV_per_Å", "moment_μB"], "rows": [[13.02, 0.59, 3.05, 1.17, 2.59, 0.0], [24.98, 1.03, 2.03, 2.16, 2.02, 0.0], [41.73, 1.52, 1.24, 2.83, 1.24, 0.15], [64.18, 2.03, 0.79, 3.25, 0.53, 0.31], [89.45, 2.52, 0.62, 3.28, 0.19, 0.42]], "hardest_pull_eV_per_Å": 2.64, "at_a_rise_of_Å": 0.5, "as_Cl_comes_clear": {"angle_from_the_normal_deg": 3, "kinetic_energy_of_its_sideways_motion_eV": 0.0, "kinetic_energy_of_the_slab_eV": 0.23, "largest_move_of_an_atom_of_the_slab_Å": 0.13}}, "least_energy_of_a_particle_that_could_give_the_kick": {"about": "By the kinematics of one elastic head-on collision, from the r²SCAN threshold. They hold only for one direct hit from behind the atom, as by an electron that has crossed a thin foil, and aren't thresholds for a plasma's ions.", "an_ion_eV": {"He": 11.2, "Ne": 4.41, "Ar": 4.09, "Kr": 4.88, "Xe": 6.09}, "an_electron_keV": 62.1}, "tests_of_the_method": {"The frozen removal energy in r²SCAN on a shifted 4×4 mesh": {"eV": 4.16, "difference_eV": 0.08, "difference_%": 2.1}, "The frozen removal energy in r²SCAN with harder or semicore PAW files at 600 eV": {"eV": 4.14, "difference_eV": 0.07, "difference_%": 1.7}}, "structure": {"about": "In Å, with atoms counted from 0.", "cell": [[8.774, 0.0, 0.0], [0.0, 8.774, 0.0], [0.0, 0.0, 23.0]], "symbols": ["Ta", "Ta", "Ta", "Ta", "Ta", "Ta", "Ta", "Ta", "N", "N", "N", "N", "N", "N", "N", "N", "Ta", "Ta", "Ta", "Ta", "Ta", "Ta", "Ta", "Ta", "N", "N", "N", "N", "N", "N", "N", "N", "Ta", "Ta", "Ta", "Ta", "Ta", "Ta", "Ta", "Ta", "N", "N", "N", "N", "N", "N", "N", "N", "Ta", "Ta", "Ta", "Ta", "Ta", "Ta", "Ta", "Ta", "N", "N", "N", "N", "N", "N", "N", "N", "Cl", "Cl", "Cl", "Cl", "Cl", "Cl"], "positions": [[2.194, 4.387, 2.0], [4.387, 6.581, 2.0], [2.194, 0.0, 2.0], [4.387, 2.194, 2.0], [6.581, 4.387, 2.0], [0.0, 6.581, 2.0], [6.581, 0.0, 2.0], [0.0, 2.194, 2.0], [4.387, 4.387, 2.0], [6.581, 6.581, 2.0], [4.387, 0.0, 2.0], [6.581, 2.194, 2.0], [0.0, 4.387, 2.0], [2.194, 6.581, 2.0], [0.0, 0.0, 2.0], [2.194, 2.194, 2.0], [4.387, 4.387, 4.194], [6.581, 6.581, 4.194], [4.387, 0.0, 4.194], [6.581, 2.194, 4.194], [0.0, 4.387, 4.194], [2.194, 6.581, 4.194], [0.0, 0.0, 4.194], [2.194, 2.194, 4.194], [6.581, 4.387, 4.194], [0.0, 6.581, 4.194], [6.581, 0.0, 4.194], [0.0, 2.194, 4.194], [2.194, 4.387, 4.194], [4.387, 6.581, 4.194], [2.194, 0.0, 4.194], [4.387, 2.194, 4.194], [6.474, 4.255, 6.41], [0.097, 6.661, 6.541], [6.493, -0.104, 6.501], [0.118, 2.31, 6.409], [2.107, 4.236, 6.401], [4.556, 6.707, 6.418], [2.058, -0.158, 6.357], [4.511, 2.279, 6.501], [-0.095, 4.484, 6.478], [2.347, 6.427, 6.386], [-0.1, 0.116, 6.466], [2.328, 2.012, 6.376], [4.293, 4.51, 6.437], [6.711, 6.443, 6.466], [4.255, 0.097, 6.437], [6.718, 2.079, 6.468], [0.029, 4.491, 8.709], [2.104, 6.582, 8.445], [-0.016, -0.116, 8.693], [2.241, 2.223, 8.428], [4.378, 4.272, 8.649], [6.644, 6.615, 8.73], [4.439, 0.07, 8.648], [6.473, 2.174, 8.73], [2.19, 4.406, 8.555], [4.391, 6.573, 8.507], [2.192, -0.001, 8.479], [4.344, 2.163, 8.766], [6.587, 4.379, 8.601], [-0.001, 6.572, 8.817], [6.614, 0.014, 8.74], [0.036, 2.213, 8.519], [-2.199, 2.219, 11.023], [4.015, -0.077, 10.947], [0.333, -4.444, 11.007], [6.552, 6.545, 11.023], [0.369, 0.056, 10.987], [4.037, 4.431, 10.958]], "held_atoms": [0, 1, 2, 3, 4, 5, 6, 7, 8, 9, 10, 11, 12, 13, 14, 15, 16, 17, 18, 19, 20, 21, 22, 23, 24, 25, 26, 27, 28, 29, 30, 31], "kicked_atoms": [64], "direction_of_the_kick": [0, 0, 1], "moves_of_over_0.2_Å_by_the_end_of_the_trial_at_4.227_eV": {"Cl 64": [-0.07, -0.03, 2.52]}}, "notes_on_the_results": {"doubts": ["r²SCAN gives this metal's slab magnetic moments, which the real one probably lacks."]}, "run_times": ["r²SCAN relaxation in VASP (70 atoms): 1,549 s on 32 vCPUs (Intel Xeon).", "single point in VASP (r²SCAN), 9 runs (69 to 70 atoms): 474 to 4,784 s each on 32 vCPUs (AMD EPYC, Intel Xeon).", "single points of a free atom or molecule in VASP, in several spin states (r²SCAN), 2 runs (1 atoms): 31 to 45 s each on 16 vCPUs (AMD EPYC).", "a leg of a r²SCAN trajectory in VASP, 9 runs (70 atoms): 3,432 to 8,497 s each on 32 vCPUs (AMD EPYC, Intel Xeon).", "single points in VASP (r²SCAN, r²SCAN+rVV10, PBEsol, RPBE), 2 runs (69 to 70 atoms): 627 to 2,387 s each on 32 vCPUs (AMD EPYC).", "single points of a free atom or molecule in VASP, in several spin states (r²SCAN, r²SCAN+rVV10, PBEsol, RPBE) (1 atoms): 41 s on 16 vCPUs (AMD EPYC).", "r²SCAN single point in VASP, with Bader's charges by critic2 (70 atoms): 742 s on 32 vCPUs (AMD EPYC)."]}